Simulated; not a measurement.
{"step": "Al(CH3)2Cl* + RuCl4* → Al(CH3)2Cl2* + RuCl3*", "face": "RuAl(100)", "about": "Part of a network of reactions for the thermal atomic layer deposition of RuAl on itself. The slab was cut from the crystal at rev-vdW-DF2's lattice (a = 2.993 Å), and is 8.8 Å thick, with its lowest 57% of atoms held and Al outermost. In rev-vdW-DF2 it had the lowest surface energy of 8 endings of 5 low-index faces that aren't polar, each in its smallest cell, at chemical potentials midway between those of the film's equilibria with its two neighbouring solids. In rev-vdW-DF2's tests of this slab with Cl, CO and an adatom, a finer k-mesh than the energies' moved an energy of adsorption by up to 0.02 eV (0.9%), a wider cell (where the site was the same) by 0.02 eV (0.9%), and more held layers by 0.02 eV (1.2%), where the percentages are of those energies' mean size.", "method": "Plane-wave PAW DFT in our DFT code. rev-vdW-DF2 made the structures and vibrations, from starts that learned potentials proposed, and r²SCAN+rVV10, optB88-vdW and RPBE are single points on those structures. optB88-vdW is close kin to rev-vdW-DF2, so their agreement shows little, and RPBE has no dispersion, so it binds large fragments too weakly. A star marks what is adsorbed. Each fragment is alone in its cell on a clean face, where a film that grows is crowded and rough. Energies are electronic, with no zero-point energy unless they say so. The slab is Al48Ru36, with its lowest 48 atoms held, in a cell of 1.07 nm² by 25 Å, with a dipole correction. Its k-mesh is 2×2 shifted for structures and 3×3 for energies, which are extrapolated from a Gaussian smearing of 0.2 eV. Each energy had a search for lower electronic states. rev-vdW-DF2's also tested for a magnet, and the other methods have spin only where it found one. Wavenumbers are with the slab held still, so by the reduced mass the stretch of a bond to one of its atoms is too low, by up to about half where that atom is much the lighter. Reactants and products are each at their lowest found, and apart, from runs that aren't among those timed here. For a metal complex that any cycle doses, a whole silane, H2, O2, O3 and N2O, that is only among the forms in which it lands from the gas. Atoms count as bonded within 1.22 times the sum of their covalent radii plus 0.1 Å, and hollows of different stacking aren't told apart.", "search": "The learned potential PET-MAD began 18 scans and 40 guesses with the bonds half made, and refined the lowest, which it also tried at 24 other places. Another learned potential climbed from 32 copies of the lowest tops. DFT tried 3 of the lowest paths, and a lower one may exist. Moves between sites and conformers are taken to be faster than the step. One calculator jumped between all these structures, which is the likely cause of any warning on its trajectory's energy.", "known_errors": ["Against 15 barriers of small molecules on Ru, Rh, Ir and NiAl, derived from measurements (three are those of functionals that match molecular beams, one of them RPBE), the mean absolute error was 0.41 eV (46% of the mean size) in rev-vdW-DF2, 0.50 (55%) in r²SCAN+rVV10, 0.35 (39%) in optB88-vdW and 0.16 (18%) in RPBE. On average rev-vdW-DF2 put the 7 from the gas 0.56 eV (77%) too low, the 5 splittings on the surface 0.29 eV (31%) too low and the 3 recombinations 0.28 eV (22%) too high. In rev-vdW-DF2, 29 differences between them of over 0.2 eV (0.87 on average) were 58% off, and 86% had the right sign. So rev-vdW-DF2 missed our pass mark (0.2 eV and 25%, with differences under 50% off and 85% right in sign). RPBE met it. Trends between faces are barely tested. No measured case had a halogen, a precursor or a large ligand, or was on Mo or a silicide.", "In all 26 whole reactions that were checked against tabulated enthalpies (of metal halides, carbonyls and RuO₄), all four methods put the way from the gaseous precursor to the film too far uphill, by a mean 1.6 to 1.9 eV a molecule (47% to 57% of the mean size). Their spread doesn't show this error, and how it's shared among the steps is unknown.", "A random 162 steps were searched again on PET-MAD alone, about three times as hard and from another seed. In rev-vdW-DF2 its top was over 0.1 eV lower (about 14% of a typical barrier) in 24, and that much higher in 11. Only 10 of the lower ones were converged saddles that lead to the products, and those were at most 0.5 eV lower.", "As a test of the program alone, VASP made r²SCAN+rVV10 single points on the same structures for 1099 steps of smaller fragments without spin. Its barriers differed from our DFT code's by a mean 0.004 eV (0.6% of their mean size), and by at most 0.03."], "outcome": "The top is a saddle that was converged on DFT's forces, with a negative curvature along its mode. DFT relaxations from its two sides gave the structures before and after it. Those could stop at 0.05 eV/Å, so either may be a shelf and no true minimum.", "top_above_the_reactants_eV": {"rev-vdW-DF2": 0.75, "r²SCAN+rVV10": 0.67, "optB88-vdW": 0.71, "RPBE": 1.13, "range": "0.46 eV, 56% of their mean size (0.08 eV without RPBE)"}, "reaction_energy_eV": {"rev-vdW-DF2": -0.1, "r²SCAN+rVV10": 0.03, "optB88-vdW": -0.1, "RPBE": -0.08, "range": "0.13 eV, of values near zero (0.13 eV without RPBE)", "signs": "too near zero to tell"}, "rates": {"about": "By transition-state theory, at kT/h over the highest in free energy of the top and the two sides, with no tunnelling, diffusion or count of equivalent paths. Where two fragments meet, a constant is per site, and is to be multiplied by both coverages. The adsorbate's atoms vibrate harmonically on a rigid slab, with imaginary modes and those under 50 cm⁻¹ raised to that, which understates the entropy of what is loosely bound.", "°C": [200, 300, 400], "forward": {"rev-vdW-DF2_zero_point_change_to_the_top_eV": 0.01, "rev-vdW-DF2_prefactor_over_the_top_at_300_°C_per_s": "1.1e+12", "log10_rate_constant_per_s": {"rev-vdW-DF2": [3.9, 5.4, 6.3], "r²SCAN+rVV10": [4.8, 6.0, 6.9], "optB88-vdW": [4.4, 5.7, 6.6], "RPBE": [-0.1, 2.1, 3.5], "range": [4.9, 3.9, 3.4], "range_without_RPBE": [0.9, 0.6, 0.6]}}, "backward": {"rev-vdW-DF2_zero_point_change_to_the_top_eV": 0.02, "rev-vdW-DF2_prefactor_over_the_top_at_300_°C_per_s": "8.5e+11", "log10_rate_constant_per_s": {"rev-vdW-DF2": [2.7, 4.3, 5.4], "r²SCAN+rVV10": [4.9, 6.1, 7.0], "optB88-vdW": [3.2, 4.7, 5.7], "RPBE": [-1.1, 1.1, 2.7], "range": [6.0, 5.0, 4.3], "range_without_RPBE": [2.2, 1.8, 1.6]}}}, "in_rev-vdW-DF2": {"apart": {"Al(CH3)2Cl*": "Al to 4 Al and 1 Ru; C to 1 Al; Cl to 1 Al", "RuCl4*": "Ru to 4 Al; Cl to 1 Al (×4)", "Al(CH3)2Cl2*": "Al to 4 Al and 1 Ru; C to 1 Al (×2); Cl to 1 Al (×2)", "RuCl3*": "Ru to 4 Al and 1 Ru; Cl to 1 Al (×3)"}, "along_the_path": {"before": {"eV_against_the_top_on_the_structures_mesh": -0.66, "parting_Ru11–Cl12_Å": 2.38, "forming_Al1–Cl12_Å": 4.63, "bonded": "Al to 4 Al and 1 Ru; C to 1 Al; Cl to 1 Al (×5); Ru to 4 Al"}, "top": {"eV_against_the_top_on_the_structures_mesh": 0.0, "parting_Ru11–Cl12_Å": 2.99, "forming_Al1–Cl12_Å": 3.58, "bonded": "Al to 4 Al and 1 Ru; C to 1 Al; Cl to 1 Al (×4); Ru to 4 Al; Cl to 2 Al"}, "after": {"eV_against_the_top_on_the_structures_mesh": -0.98, "parting_Ru11–Cl12_Å": 4.55, "forming_Al1–Cl12_Å": 2.46, "bonded": "Al to 4 Al and 1 Ru; C to 1 Al (×2); Cl to 1 Al (×5); Ru to 4 Al and 1 Ru"}}, "at_the_top": {"bonds_to_the_slab_Å": {"Al1–Al(s)": [2.59, 2.79, 2.85, 3.0], "Al1–Ru(s)": [2.64], "C6–Al(s)": [2.23], "Cl10–Al(s)": [2.37], "Ru11–Al(s)": [2.5, 2.71, 2.82, 3.0], "Cl12–Al(s)": [2.42, 2.63], "Cl13–Al(s)": [2.3], "Cl14–Al(s)": [2.33], "Cl15–Al(s)": [2.27]}, "own_bonds_Å": {"Al1–C2": 1.99, "Al1–C6": 2.1, "Al1–Cl10": 2.29, "Ru11–Cl13": 2.36, "Ru11–Cl14": 2.4, "Ru11–Cl15": 2.56}, "bader_charge_e": -3.41, "bader_charges_e": {"Al1": 2.12, "C2": -0.72, "C6": -0.91, "Cl10": -0.86, "Ru11": -0.18, "Cl12": -0.78, "Cl13": -0.7, "Cl14": -0.72, "Cl15": -0.74}, "work_function_eV": {"clean": 3.36, "with_it": 4.57}, "d_band_centre_of_the_bonded_atoms_when_clean_eV": -1.24, "moment_of_the_cell_μB": 0.9, "largest_move_of_a_slab_atom_Å": 0.4, "wavenumbers_cm-1": "105i 38 59 69 90 100 116 128 136 148 155 161 167 183 187 190 194 200 205 217 228 240 266 302 306 331 353 460 547 590 615 663 687 1188 1214 1374 1386 1387 1397 2890 2923 2953 2971 3018 3018", "structure_Å": "Al1 0.00 0.00 1.77; C2 1.10 -1.18 2.93; H3 0.97 -2.26 2.73; H4 0.75 -1.03 3.97; H5 2.18 -0.96 2.90; C6 -1.88 -0.72 2.36; H7 -2.96 -0.81 2.12; H8 -1.89 -0.08 3.25; H9 -1.57 -1.74 2.65; Cl10 -0.19 2.15 2.54; Ru11 5.60 3.34 1.88; Cl12 3.11 1.73 2.21; Cl13 6.36 1.17 2.42; Cl14 4.88 5.58 2.35; Cl15 7.94 4.24 2.43; Ru(s) 0.22 0.16 -0.86; Al(s) -0.25 2.35 0.17; Al(s) -2.02 -0.32 0.17; Al(s) 0.64 -2.07 0.01; Al(s) 2.43 0.67 0.14; Al(s) 5.53 5.53 0.11; Al(s) 8.03 3.88 0.19; Al(s) 3.90 3.04 0.08; Al(s) 6.39 1.42 0.13"}}, "notes": ["Past the top further bonds part, to give Al(CH3)2Cl2* + RuCl2* + Cl*, so the path doesn't end at the equation's products, and any backward rate follows only from detailed balance."], "doubts": ["Some of these results are doubtful; see the notes after them."], "notes_on_the_results": {"doubts": ["RuCl3* is 0.34 eV higher in rev-vdW-DF2 in the lowest pose found with no bond past the usual limit."]}, "run_times": ["a search for a fragment's poses with the learned potential PET-MAD (94 atoms): 673 s on 16 vCPUs (AMD EPYC).", "a search for a step's saddles with the learned potential PET-MAD (99 atoms): 1,650 s on 16 vCPUs (AMD EPYC).", "rev-vdW-DF2 search for a saddle and its ends in our DFT code, with the learned potential PET-MAD choosing the steps, 2 runs (99 atoms): 1,176 to 2,430 s each on 16 vCPUs (AMD EPYC).", "rev-vdW-DF2 relaxation of a slab in our DFT code (84 atoms): 28 s on 16 vCPUs (AMD EPYC).", "rev-vdW-DF2 single point on a slab in our DFT code, with a search for lower electronic states, 3 runs (84 to 99 atoms): 19 to 211 s each on 16 vCPUs (AMD EPYC).", "r²SCAN+rVV10 single point on a slab in our DFT code, with a search for lower electronic states, 2 runs (84 to 99 atoms): 89 to 319 s each on 16 vCPUs (AMD EPYC).", "optB88-vdW single point on a slab in our DFT code, with a search for lower electronic states, 2 runs (84 to 99 atoms): 42 to 328 s each on 16 vCPUs (AMD EPYC).", "RPBE single point on a slab in our DFT code, with a search for lower electronic states, 2 runs (84 to 99 atoms): 21 to 184 s each on 16 vCPUs (AMD EPYC).", "searches for saddles and their ends with a learned potential, and not DFT (99 atoms): 27 s on one shared H100.", "rev-vdW-DF2 force constants of an adsorbate by finite differences in our DFT code, 3 runs (99 atoms): 655 to 837 s each on 16 vCPUs (AMD EPYC, Intel Xeon)."]}